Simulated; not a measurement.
{"formula": "Sr2YTaO6", "space_group": "I4/m", "property": "Bader charges", "method": {"name": "r²SCAN, with Bader's analysis of the density", "program": "our DFT code", "known_error": "In our tests on over 100 crystals, our DFT code's and VASP's mean charges of an element differed by 0.01 e in the median, and by about 0.3 e at most, in perchlorates, where our DFT code's match a calculation with all the electrons."}, "notes": ["A Bader charge is not an oxidation state: in a salt it's usually smaller, and in an alloy it also counts how the atoms share the space.", "Our own script averages the atoms' charges, and gives any maximum of the density on a bond between two like atoms of a non-metal or metalloid to those atoms.", "The values leave out spin–orbit coupling.", "The remaining notes are on the crystal's structure and ground state.", "A real form can lie above another if it is made at high pressure or temperature. DFT can also misrank two forms, as r²SCAN puts rutile above anatase, and hcp Co above bcc.", "In a wide-gap oxide of Ti, V, Nb, Ta, Mo or W, the gap in r²SCAN is typically 0 to 15% below the measured edge of absorption, by our tests."], "structure": {"cell": {"a": 5.795, "c": 8.411}, "sites": [["Sr", "4d", 0, 0.5, 0.25], ["Y", "2a", 0, 0, 0], ["Ta", "2b", 0, 0, 0.5], ["O", "4e", 0, 0, 0.2633], ["O", "8h", 0.2029, 0.3278, 0]], "relaxed_in": "r²SCAN", "starting_structure": "a calculated one from the Materials Project"}, "values": {"mean_charges_e": {"Sr": 1.63, "Y": 2.21, "Ta": 3.01, "O": -1.41}, "mean_basin_volumes_Å3": {"Sr": 17.0, "Y": 11.8, "Ta": 8.8, "O": 14.4}}, "ground_state": {"method": "r²SCAN", "program": "our DFT code", "energy_above_hull_meV_per_atom": 16, "magnetic_order": "none"}, "notes_on_the_results": {"notes": ["The remaining notes are on the crystal's structure and ground state.", "The crystal lies 16 meV per atom above another structure of this formula, a measured one (COD 2100266) in space group P2_1/c."]}, "run_times": {"this_property": ["Our DFT code, r²SCAN single point with Bader charges (10 atoms, 300 k-points): 14 s on 4 vCPUs (AMD EPYC)."]}}